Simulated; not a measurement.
{"reaction": "[WO(OH)₂(H₂O)₃]⁺ + H⁺ + e⁻ ⇌ [W(OH)₃(H₂O)₃]⁺", "what": "Reduction of W(V) with only water's ligands, at a net charge of +1, to W(IV), with a proton for each electron", "about": "An equilibrium in water at 25 °C and infinite dilution, of the sort that decides what wet etches, cleans and polishes dissolve and keep in solution. A complex here has one central atom, and is given in its lowest form found, with whatever number of bound waters that has. Ions and ligands are crossed to fill series, so many of these species would really precipitate, polymerise or react further, or form too slowly to be seen, and none of that is considered.", "series": ["Reduction of M(V) with only water's ligands, at a net charge of +1, to M(IV), with a proton for each electron", "Reduction of W(V) with only water's ligands, at a net charge of q, to W(IV), with a proton for each electron"], "method": {"solvent": "There are two models of the water, both inside a continuum. The fuller one gives each solute 12 explicit outer waters, beyond any that are bound to its centre. The other has no outer waters. The continuum has no hydrogen bonds, and hydrates small or highly charged ions too weakly, so without outer waters a reaction that neutralises charge is often too favourable by many powers of ten.", "structures": "The learned potential OrbMol-v2, with a cheap continuum and corrections from DFT, searched the number of bound waters, the donors, the protons' places, the shape and the conformation. The lowest forms were then relaxed in B3LYP-D4 by PySCF, in C-PCM water with SMD's radii, with def2-SVP on H to F, def2-TZVP on heavier atoms (less the main groups' f functions), and diffuse functions on N, chalcogens and halogens. They were ranked by their free energy in ωB97M-V, the main method, less 8 kJ/mol for each bound water, which is our estimate of its gain from outer waters. The lowest was given outer waters, as were any close second and any likely form with one or two more bound waters, which may last only among outer ones. The lowest of those was then taken, by that method and the potential's vibrations, or by DFT's own where those were in doubt. It's used in every method. The model with no outer waters uses the form from which that cluster was begun, which needn't be its own lowest. Except under its clusters, a species is described below as it is with no outer waters.", "outer_waters": "The learned potential searched about 250 arrangements of the outer waters on that form, and B3LYP-D4 relaxed the whole of the likeliest cluster in which the solute keeps its protons and ligands. Its vibrations are from one-sided differences of DFT's forces, less the potential's estimate of their anharmonic error. A solute X has the chemical potential of X(H₂O)₁₂, less that of (H₂O)₁₂ at a twelfth of the liquid's concentration. One minimum so stands for the liquid's many arrangements. Bound waters may come off as it relaxes, which leaves more than 12 outer ones, and those further ones are subtracted at water's own chemical potential. The solute's conformation isn't searched again among the waters, so it may keep an inner hydrogen bond that they would really open. A free ligand, or an ion with only water's ligands, usually has the mean of two or three independent searches. Any CCSD(T) value with outer waters is ωB97M-V's, plus what CCSD(T) changes in the reaction without them, in which each proton is for this counted as H₃O⁺ less H₂O. There is none if a species has another form among the waters.", "free_energies": "All methods share the terms for nuclear motion: a rigid rotor with B3LYP-D4's unscaled harmonic vibrations, from differences of its forces, with Grimme's free-rotor entropy for modes under about 100 cm⁻¹. Small imaginary wavenumbers, which waters' nearly free turns often give, count as real. The terms include the spin's multiplicity and the symmetry number, which for a complex and its clusters is that of its donors on the nearest ideal polyhedron, halved if it's chiral and its ligand isn't. A linear complex has the whole molecule's, if that is larger. Other forms, conformers and orbital degeneracy aren't counted. Solutes are at 1 mol/L, and water is the pure liquid.", "stand_ins": "So it searched again, with a closed-shell element standing in for the centre, for the outer waters of [WO(OH)₂(H₂O)₃]⁺, and for the outer waters of [W(OH)₃(H₂O)₃]⁺. DFT relaxed both results with the real element, and the second was taken if it was clearly lower or a new form.", "energies": "Final energies are single points by PySCF, in the def2-TZVPD basis with density fitting, in SMD's continuum of water at 25 °C, with SMD18's radii for Br and I and at least 2 Å for each metal. Elements past Kr have def2's scalar-relativistic core potentials, and there is no other relativity, no spin–orbit coupling and no counterpoise correction. The second continuum is C-PCM, with 1.2 times the van der Waals radii (1.32 Å for H, and at least 2.4 Å for metals) and no surface tensions. The values in a vacuum are on the same structures. There most ions with two or more negative charges don't bind their last electrons, which only the basis holds in. Open shells are unrestricted. Several fillings of the centre's open shell were tried where its levels lie close.", "water": "With outer waters, a water molecule's chemical potential is the step from (H₂O)₁₂ to (H₂O)₁₃, by the means of about 16 searches of each. Without them, it's that of one molecule in the continuum, at 55.34 mol/L.", "electrons": "The electron is at the standard hydrogen electrode, with H₂ gas at 1 bar calculated in the same method.", "properties": "Charges, spins and Wiberg's bond orders are of ωB97M-V's orbitals in SMD, in intrinsic atomic orbitals that are built on the free atoms' Hartree–Fock orbitals. The frontier levels are that calculation's too, where the lowest empty one is often a diffuse state, and the dipole is about the centre of mass.", "tests": "Of 464 species that were searched again with twice the starts, 13 came out over 14 kJ/mol lower with outer waters, which is 2.5 powers of ten in a constant, and 13 as much higher. The largest fall was 25 kJ/mol. Of 925 searches of outer waters on ions that had several, 1 ended over 25 kJ/mol above their middle one, or the lower of two. Such a stray is left out, but wouldn't be noticed in a complex with a ligand, which nearly always has only one. In 189 reactions with no outer waters, ωB97M-V/def2-QZVPPD was 2.9 kJ/mol from the main method on average (4.2% of their free energies' mean size). In 189 reactions with no outer waters, ωB97M-V by Psi4 was 0.9 kJ/mol from the main method on average (1.3% of their free energies' mean size).", "runs": "The runs below include those on rival forms, whose warnings needn't apply to the forms that are used."}, "results": [{"model": "with 12 outer waters", "equation": "[WO(OH)₂(H₂O)₃]⁺ + H⁺ + e⁻ ⇌ [W(OH)₃(H₂O)₃]⁺", "known_error": "Against 76 potentials that were measured, or follow from measured constants, ωB97M-V's values with 12 outer waters were 0.20 V off on average (34% of their mean size), with a mean error of +0.12. The other methods' average misses were: PBE0-D3(BJ) 0.19, r²SCAN-D4 0.31, CCSD(T) 0.08 (on 12). Between like-charged cases that differ only in the ion or the ligand, the 104 changes were off by 35% of their measured mean size, and 96% of the 83 of 0.2 V or more had the right sign. Within one oxidation state, the 46 changes were off by 14% of their measured mean size, and 100% of the 35 of 0.2 V or more had the right sign. The check of ωB97M-V, whose marks were 0.3 V, 50% and 85%, was passed. For the 6 with this case's charges, the mean error was +0.16, with a standard deviation of 0.28. For the 47 with only water's ligands, the mean error was +0.14, with a standard deviation of 0.27. Too few have this ion to give an error for those.", "scatter": "Independent searches of one solute's outer waters scatter by about 6 kJ/mol, which here is a standard deviation of about 0.05 in the value.", "standard potential against the hydrogen electrode, in V": {"ωB97M-V": -0.72, "PBE0-D3(BJ)": -0.77, "r²SCAN-D4": -0.99}, "agreement": "The 3 methods agree in sign, and span 0.27, or 38% of ωB97M-V's value. They share the structures and the model of the water, whose errors aren't in that spread."}, {"model": "with no outer waters", "equation": "[WO(OH)₂(H₂O)₃]⁺ + H⁺ + e⁻ ⇌ [W(OH)₃(H₂O)₃]⁺", "known_error": "Against 76 potentials that were measured, or follow from measured constants, ωB97M-V's values with no outer waters were 0.47 V off on average (83% of their mean size), with a mean error of +0.43. The other methods' average misses were: PBE0-D3(BJ) 0.36, r²SCAN-D4 0.27, LC-ωPBE-D3(BJ) 0.44, CCSD(T) 0.29 (on 12). Between like-charged cases that differ only in the ion or the ligand, the 104 changes were off by 29% of their measured mean size, and 99% of the 83 of 0.2 V or more had the right sign. Within one oxidation state, the 46 changes were off by 18% of their measured mean size, and 100% of the 35 of 0.2 V or more had the right sign. The check of ωB97M-V, whose marks were 0.3 V, 50% and 85%, was missed. For the 6 with this case's charges, the mean error was +0.26, with a standard deviation of 0.21. For the 47 with only water's ligands, the mean error was +0.43, with a standard deviation of 0.37. Too few have this ion to give an error for those.", "standard potential against the hydrogen electrode, in V": {"ωB97M-V": -0.61, "PBE0-D3(BJ)": -0.67, "r²SCAN-D4": -0.9, "LC-ωPBE-D3(BJ)": -0.54}, "agreement": "The 4 methods agree in sign, and span 0.36, or 59% of ωB97M-V's value. They share the structures and the model of the water, whose errors aren't in that spread.", "in_another_continuum": {"ωB97M-V in C-PCM": -0.53}}], "change_per_unit_of_pH_V": -0.059, "free_energy's_parts_kJ_per_mol, with H₂ as the reductant": {"ωB97M-V energy in a vacuum": -29.7, "ωB97M-V SMD solvation": 62.7, "B3LYP-D4 nuclear motion, with spin and symmetry": 25.6, "total with no outer waters": 58.5, "ωB97M-V change to the model with outer waters": 10.6, "total with 12 outer waters": 69.2}, "species": [{"species": "[WO(OH)₂(H₂O)₃]⁺", "spin": "doublet", "spins_tried": ["doublet"], "ωB97M-V_⟨S²⟩": 0.754, "coordination_number": 6, "shape": "distorted octahedral", "opposite_each_other": ["H₂O and O", "H₂O and OH", "H₂O and OH"], "bonds_to_the_centre": [{"donor": "O", "B3LYP-D4_lengths_Å": [1.718], "ωB97M-V_bond_orders": [1.81]}, {"donor": "OH", "B3LYP-D4_lengths_Å": [1.932, 1.936], "ωB97M-V_bond_orders": [0.82, 0.81]}, {"donor": "H₂O", "B3LYP-D4_lengths_Å": [2.166, 2.225, 2.281], "ωB97M-V_bond_orders": [0.34, 0.3, 0.25]}], "ωB97M-V_charges_e": {"W": 1.92, "H₂O, on average": 0.2, "OH, on average": -0.43, "O": -0.66}, "ωB97M-V_spin_on_the_centre": 0.97, "most_positive_proton": {"on": "O", "ωB97M-V_charge_e": 0.454, "B3LYP-D4_bond_length_Å": 0.974}, "ωB97M-V_levels_eV": {"highest filled": -8.424, "lowest empty": 0.293}, "ωB97M-V_dipole_D": 15.31, "ωB97M-V_SMD_solvation_energy_kJ_per_mol": -429.5, "B3LYP-D4_zero_point_energy_kJ_per_mol": 274.0, "symmetry_number": 1, "searched": {"relaxations by the learned potential": 264, "constitutions ranked by DFT": 16, "forms that DFT began to relax": 6}, "other_forms": [{"form": "[WO(OH)₂(H₂O)₂]⁺", "spin": "doublet", "shape": "square pyramidal", "donors": {"OH": 2, "H₂O": 2, "O": 1}, "free_energy_above_it_with_no_outer_waters_kJ_per_mol": {"ωB97M-V": 10.9, "PBE0-D3(BJ)": 6.1, "r²SCAN-D4": 12.0, "LC-ωPBE-D3(BJ)": 7.9}}], "B3LYP-D4_harmonic_wavenumbers_cm⁻¹": "105 110 129 149 166 177 193 206 213 225 258 262 304 324 355 357 360 390 430 479 597 633 636 659 707 784 826 962 1584 1585 1595 3710 3722 3735 3745 3750 3784 3795 3811", "B3LYP-D4_atoms_Å": "W 0.000 0.000 0.000; O 0.016 -1.426 1.708; O -0.471 1.280 -1.369; O 0.588 1.438 1.156; O -1.336 -1.316 -1.085; O 1.447 -0.743 -0.553; O -2.010 0.325 1.027; H -2.631 -0.417 1.124; H -0.473 -1.180 2.512; H 0.771 1.200 2.080; H -0.136 2.187 -1.269; H -1.958 -0.932 -1.729; H -2.020 0.810 1.870; H -1.805 -2.027 -0.614; H 0.900 -1.711 2.000", "its_clusters_with_outer_waters": [{"hydrogen_bonds_given_to_the_outer_waters": 8, "hydrogen_bonds_taken_from_them": 3, "ωB97M-V_charge_on_them_e": 0.45, "B3LYP-D4_bonds_to_the_centre_Å": {"O": [1.724], "OH": [1.945, 1.951], "H₂O": [2.145, 2.166, 2.302]}, "ωB97M-V_chemical_potential_less_that_with_no_outer_waters_kJ_per_mol": -38.0}, {"hydrogen_bonds_given_to_the_outer_waters": 8, "hydrogen_bonds_taken_from_them": 2, "ωB97M-V_charge_on_them_e": 0.52, "B3LYP-D4_bonds_to_the_centre_Å": {"O": [1.737], "OH": [1.943, 1.956], "H₂O": [2.136, 2.154, 2.236]}, "ωB97M-V_chemical_potential_less_that_with_no_outer_waters_kJ_per_mol": -39.9}, {"hydrogen_bonds_given_to_the_outer_waters": 7, "hydrogen_bonds_taken_from_them": 3, "ωB97M-V_charge_on_them_e": 0.42, "B3LYP-D4_bonds_to_the_centre_Å": {"O": [1.722], "OH": [1.959, 1.962], "H₂O": [2.096, 2.155, 2.313]}, "ωB97M-V_chemical_potential_less_that_with_no_outer_waters_kJ_per_mol": -34.7}], "the_first_cluster's_B3LYP-D4_atoms_Å": "W 0.000 0.000 0.000; O 0.753 -1.875 0.779; O -0.983 1.673 -0.203; O 1.536 0.964 0.705; O -1.934 -0.921 -0.111; O 0.460 -0.393 -1.614; O -0.678 0.071 2.199; H -1.327 -0.593 2.540; H 0.020 -2.535 0.912; H 2.313 0.492 1.098; H -0.516 2.543 -0.208; H -2.691 -0.348 0.196; H 0.044 0.098 2.889; H -1.990 -1.829 0.306; H 1.290 -1.895 1.627; O -2.425 -5.693 0.428; H -2.101 -6.402 1.006; H -3.391 -5.789 0.444; O -1.554 -3.204 1.127; H -1.881 -2.952 2.018; H -1.889 -4.110 0.917; O -3.525 1.114 0.558; H -3.634 1.227 1.515; H -2.671 1.566 0.341; O 0.251 4.164 -0.220; H -0.403 4.869 -0.102; H 0.657 4.037 0.668; O 1.022 0.132 4.277; H 0.367 0.510 4.911; H 1.752 0.793 4.216; O -1.301 2.589 3.209; H -1.278 1.741 2.711; H -2.067 3.076 2.870; O 3.765 -0.019 1.973; H 3.382 -0.822 2.383; H 3.679 0.669 2.667; O 1.261 3.209 2.171; H 0.388 3.106 2.611; H 1.347 2.382 1.624; O -0.904 1.471 5.714; H -1.190 1.938 4.895; H -1.676 0.956 5.995; O 3.032 1.962 3.833; H 2.466 2.589 3.315; H 3.482 2.488 4.511; O 2.110 -1.997 3.046; H 2.171 -2.859 3.484; H 1.665 -1.380 3.676; O -2.336 -1.780 3.343; H -3.279 -1.561 3.406; H -2.056 -1.961 4.255"}, {"species": "[W(OH)₃(H₂O)₃]⁺", "spin": "triplet", "spins_tried": ["triplet", "singlet"], "ωB97M-V_⟨S²⟩": 2.007, "coordination_number": 6, "shape": "distorted octahedral", "opposite_each_other": ["H₂O and H₂O", "H₂O and OH", "OH and OH"], "bonds_to_the_centre": [{"donor": "OH", "B3LYP-D4_lengths_Å": [1.929, 1.97, 1.97], "ωB97M-V_bond_orders": [0.86, 0.75, 0.75]}, {"donor": "H₂O", "B3LYP-D4_lengths_Å": [2.156, 2.159, 2.277], "ωB97M-V_bond_orders": [0.38, 0.37, 0.27]}], "ωB97M-V_charges_e": {"W": 1.77, "OH, on average": -0.47, "H₂O, on average": 0.21}, "ωB97M-V_spin_on_the_centre": 1.89, "most_positive_proton": {"on": "O", "ωB97M-V_charge_e": 0.45, "B3LYP-D4_bond_length_Å": 0.974}, "ωB97M-V_levels_eV": {"highest filled": -7.884, "lowest empty": 0.485}, "ωB97M-V_dipole_D": 7.73, "ωB97M-V_SMD_solvation_energy_kJ_per_mol": -366.8, "B3LYP-D4_zero_point_energy_kJ_per_mol": 299.5, "symmetry_number": 2, "searched": {"relaxations by the learned potential": 660, "constitutions ranked by DFT": 34, "forms that DFT began to relax": 20}, "other_forms": [{"form": "[W(OH)₃(H₂O)₂]⁺", "spin": "triplet", "shape": "trigonal bipyramidal", "donors": {"H₂O": 2, "OH": 3}, "free_energy_above_it_with_no_outer_waters_kJ_per_mol": {"ωB97M-V": 7.1, "PBE0-D3(BJ)": 1.5, "r²SCAN-D4": 6.6, "LC-ωPBE-D3(BJ)": 5.7}}, {"form": "[WO(OH)(H₂O)₄]⁺", "spin": "singlet", "shape": "octahedral", "donors": {"O": 1, "H₂O": 4, "OH": 1}, "free_energy_above_it_with_no_outer_waters_kJ_per_mol": {"ωB97M-V": 25.6, "PBE0-D3(BJ)": 39.5, "r²SCAN-D4": 50.1, "LC-ωPBE-D3(BJ)": 46.4}}], "B3LYP-D4_harmonic_wavenumbers_cm⁻¹": "47 81 129 137 144 153 166 177 187 188 195 237 307 330 374 388 400 402 418 478 482 542 586 619 648 714 726 750 759 798 1556 1589 1591 3708 3712 3734 3738 3757 3759 3776 3781 3814", "B3LYP-D4_atoms_Å": "W 0.000 0.000 0.000; O -0.311 0.281 1.883; O -0.992 1.497 -0.809; O 1.007 -1.693 0.009; O -1.797 -1.176 -0.184; O 1.772 1.213 0.214; O 0.552 -0.219 -2.198; H -0.072 0.169 -2.834; H -0.492 2.295 -1.042; H 1.975 -1.638 -0.040; H -2.511 -0.804 -0.733; H -1.107 -0.123 2.270; H 2.425 1.165 -0.507; H 0.736 -1.124 -2.503; H -1.687 -2.103 -0.462; H 2.272 1.117 1.045", "its_clusters_with_outer_waters": [{"hydrogen_bonds_given_to_the_outer_waters": 9, "hydrogen_bonds_taken_from_them": 6, "ωB97M-V_charge_on_them_e": 0.3, "B3LYP-D4_bonds_to_the_centre_Å": {"OH": [1.951, 1.97, 2.018], "H₂O": [2.13, 2.166, 2.237]}, "ωB97M-V_chemical_potential_less_that_with_no_outer_waters_kJ_per_mol": -25.8}, {"hydrogen_bonds_given_to_the_outer_waters": 9, "hydrogen_bonds_taken_from_them": 5, "ωB97M-V_charge_on_them_e": 0.38, "B3LYP-D4_bonds_to_the_centre_Å": {"OH": [1.922, 1.989, 2.005], "H₂O": [2.133, 2.171, 2.283]}, "ωB97M-V_chemical_potential_less_that_with_no_outer_waters_kJ_per_mol": -21.3}, {"hydrogen_bonds_given_to_the_outer_waters": 9, "hydrogen_bonds_taken_from_them": 4, "ωB97M-V_charge_on_them_e": 0.4, "B3LYP-D4_bonds_to_the_centre_Å": {"OH": [1.925, 1.979, 2.017], "H₂O": [2.143, 2.147, 2.259]}, "ωB97M-V_chemical_potential_less_that_with_no_outer_waters_kJ_per_mol": -33.6}], "the_first_cluster's_B3LYP-D4_atoms_Å": "W 0.000 0.000 0.000; O -0.292 0.672 1.808; O -1.099 1.249 -1.055; O 1.078 -1.623 0.524; O -1.758 -1.263 0.096; O 1.677 1.313 -0.055; O 0.559 -0.776 -2.022; H -0.044 -0.573 -2.797; H -0.672 1.764 -1.780; H 0.757 -2.078 1.333; H -2.555 -0.842 -0.323; H -1.016 0.213 2.290; H 2.117 1.350 -0.947; H 0.764 -1.742 -2.056; H -1.686 -2.196 -0.281; H 2.405 1.150 0.632; O 1.667 0.024 3.577; H 1.567 0.489 4.421; H 0.954 0.378 2.985; O 3.778 -1.674 0.476; H 2.784 -1.684 0.452; H 4.051 -1.589 -0.450; O -0.913 -0.138 -4.132; H -0.617 -0.549 -4.959; H -1.889 -0.323 -4.066; O -1.586 -3.704 -0.865; H -2.143 -3.809 -1.652; H -0.657 -3.766 -1.192; O -3.564 -0.550 -3.823; H -3.811 -1.487 -3.849; H -3.668 -0.280 -2.878; O 0.429 -2.428 3.152; H 0.744 -3.205 3.637; H 0.964 -1.666 3.475; O -3.530 0.272 -1.223; H -4.223 0.781 -0.777; H -2.705 0.839 -1.221; O 2.514 1.144 -2.584; H 2.065 0.273 -2.606; H 3.429 0.993 -2.865; O 0.049 2.380 -3.348; H -0.315 1.578 -3.780; H 0.986 2.149 -3.191; O 1.053 -3.384 -1.482; H 1.217 -2.901 -0.630; H 1.836 -3.925 -1.660; O -2.100 -1.254 2.942; H -1.282 -1.761 3.142; H -2.219 -1.399 1.983; O 3.552 0.785 1.692; H 3.005 0.543 2.475; H 3.803 -0.085 1.296"}], "run_times": ["a search by a learned potential (OrbMol-v2, with a cheap continuum), with single points by B3LYP-D4 in C-PCM water in PySCF, 4 runs (3 to 19 atoms): 18 to 171 s each on 8 vCPUs (AMD EPYC).", "relaxation of the likeliest forms by B3LYP-D4 in C-PCM water, in PySCF, 5 runs (15 to 16 atoms): 150 to 746 s each on 8 vCPUs (AMD EPYC, Intel Xeon).", "a search by a learned potential (OrbMol-v2, with a cheap continuum), with single points and forces by B3LYP-D4 in C-PCM water in PySCF, 4 runs (18 to 19 atoms): 170 to 298 s each on 8 vCPUs (AMD EPYC).", "relaxation of the likeliest forms by B3LYP-D4 in C-PCM water, in PySCF (3 atoms): 17 s on 4 vCPUs (AMD EPYC).", "vibrations by B3LYP-D4 in C-PCM water, in PySCF, 2 runs (2 to 3 atoms): 5 to 7 s each on 4 vCPUs (AMD EPYC).", "def2-TZVPD single points in PySCF, in four functionals in SMD water, and in ωB97M-V also in C-PCM and a vacuum, 11 runs (2 to 16 atoms): 5 to 423 s each on 4 vCPUs (AMD EPYC).", "vibrations by B3LYP-D4 in C-PCM water, in PySCF, 5 runs (12 to 16 atoms): 116 to 313 s each on 16 vCPUs (AMD EPYC, Intel Xeon).", "a search of outer waters by a learned potential (OrbMol-v2, with a cheap continuum), 9 runs (51 to 52 atoms): 532 to 1,210 s each on 32 vCPUs (AMD EPYC, Intel Xeon).", "relaxation with outer waters by B3LYP-D4 in C-PCM water, in PySCF, 15 runs (51 to 52 atoms): 965 to 1,910 s each on 16 vCPUs (AMD EPYC, Intel Xeon).", "a search of outer waters by a learned potential (OrbMol-v2, with a cheap continuum), with a closed-shell stand-in for the centre, 6 runs (51 to 52 atoms): 1,018 to 1,774 s each on 32 vCPUs (AMD EPYC, Intel Xeon).", "vibrations with outer waters by B3LYP-D4 in C-PCM water, in PySCF, 18 runs (51 to 52 atoms): 1,370 to 2,630 s each on 32 vCPUs (AMD EPYC, Intel Xeon).", "def2-TZVPD single points in PySCF, in three functionals in SMD water, 6 runs (51 to 52 atoms): 1,023 to 1,831 s each on 16 vCPUs (AMD EPYC, Intel Xeon).", "relaxation by B3LYP-D4 in C-PCM water, in PySCF (2 atoms): 17 s on 4 vCPUs (AMD EPYC)."]}